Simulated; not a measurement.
{"formula": "PdGa5", "space_group": "I4/mcm", "property": "Raman spectrum", "method": {"name": "harmonic modes at Γ, from force constants by perturbation theory in r²SCAN", "program": "The DFT code, with our own scripts for the modes and their symmetries", "known_error": "In our tests on 8 metals, half of 23 measured Raman lines were met within 2.1%, but three were 13 to 15% off."}, "notes": ["The lines' areas aren't calculated.", "The k-points can move a metal's low modes far: in our tests a denser mesh raised one by half in one metal, and made a large imaginary one real in another."], "caution": "Some of these results are doubtful; see the notes after them.", "values": {"lines_allowed_by_symmetry": 9, "strongest_line_cm-1": null, "strongest_line_percent_of_area": null, "strongest_line_efficiency_1e-9_per_cm_per_sr": null, "total_efficiency_1e-9_per_cm_per_sr": null, "lines": [{"frequency_cm-1": 79, "symmetry": "Eg", "kinetic_energy_and_motion": "Ga 100%"}, {"frequency_cm-1": 87, "symmetry": "Eg", "kinetic_energy_and_motion": "Ga 76%, Pd 24%"}, {"frequency_cm-1": 118, "symmetry": "Eg", "kinetic_energy_and_motion": "Ga 66%, Pd 34%"}, {"frequency_cm-1": 119, "symmetry": "B2g", "kinetic_energy_and_motion": "Ga 100%"}, {"frequency_cm-1": 132, "symmetry": "B1g", "kinetic_energy_and_motion": "Ga 100%"}, {"frequency_cm-1": 158, "symmetry": "Eg", "kinetic_energy_and_motion": "Ga 58%, Pd 42%"}, {"frequency_cm-1": 171, "symmetry": "A1g", "kinetic_energy_and_motion": "Ga 100%"}, {"frequency_cm-1": 178, "symmetry": "B2g", "kinetic_energy_and_motion": "Ga 100%"}, {"frequency_cm-1": 185, "symmetry": "A1g", "kinetic_energy_and_motion": "Ga 100%"}], "optical_modes_by_where_symmetry_allows_them": {"Raman": "2A1g + B1g + 2B2g + 4Eg", "infrared": "3A2u + 5Eu", "neither Raman nor infrared": "2A1u + 2A2g + 2B1u + B2u"}}, "structure": {"cell": {"a": 6.434, "c": 9.916}, "sites": [["Pd", "4a", 0, 0, 0.25], ["Ga", "4c", 0, 0, 0], ["Ga", "16l", 0.1453, 0.6453, 0.1395]], "relaxed_in": "r²SCAN", "starting_structure": "a measured one from the Crystallography Open Database"}, "ground_state": {"method": "r²SCAN", "program": "dft", "energy_above_hull_meV_per_atom": 12, "magnetic_order": "none"}, "notes_on_the_results": {"notes": ["In r²SCAN the crystal has no gap, so any laser would be in resonance.", "A separate calculation of its harmonic spectrum, by frozen waves, found no imaginary mode at its own wavevectors."]}, "run_times": {"this_property": ["r²SCAN DFPT Γ-point phonons with their ground state (12 atoms, 432 k-points): 20 min on 16 vCPUs (Intel Xeon)."]}}